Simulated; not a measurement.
{"formula": "CsRb2IrBr6", "space_group": "Pmmn", "property": "Bader charges", "method": {"name": "r²SCAN+rVV10, with Bader's analysis of the density", "program": "our DFT code", "known_error": "In our tests on over 100 crystals, our DFT code's and VASP's mean charges of an element differed by 0.01 e in the median, and by about 0.3 e at most, in perchlorates, where our DFT code's match a calculation with all the electrons."}, "notes": ["A Bader charge is not an oxidation state: in a salt it's usually smaller, and in an alloy it also counts how the atoms share the space.", "Our own script averages the atoms' charges, and gives any maximum of the density on a bond between two like atoms of a non-metal or metalloid to those atoms.", "The values leave out spin–orbit coupling.", "The remaining notes are on the crystal's structure and ground state.", "In our tests on compounds of Rh, Ir, Pd, Pt or Au with oxygen or a halogen, the gap in r²SCAN+rVV10 was typically 30 to 50% narrower than HSE06's, which may itself be too wide.", "With spin–orbit coupling a gap in r²SCAN+rVV10 is usually too narrow, so it needn't be nearer the real one than the gap without."], "values": {"mean_charges_e": {"Cs": 0.85, "Rb": 0.86, "Ir": 0.72, "Br": -0.55}, "mean_basin_volumes_Å3": {"Cs": 38.2, "Rb": 28.9, "Ir": 16.4, "Br": 37.0}}, "structure": {"origin_choice": 2, "cell": {"a": 7.368, "b": 11.248, "c": 9.398}, "sites": [["Cs", "2a", 0.25, 0.25, 0.1679], ["Rb", "4e", 0.25, 0.0399, 0.6689], ["Ir", "2b", 0.25, 0.75, 0.3225], ["Br", "4e", 0.25, 0.5283, 0.3194], ["Br", "4f", 0.5106, 0.25, 0.8651], ["Br", "4f", 0.5154, 0.25, 0.484]], "relaxed_in": "r²SCAN+rVV10", "starting_structure": "a calculated one from the Alexandria database"}, "ground_state": {"method": "r²SCAN+rVV10", "program": "our DFT code", "energy_above_hull_meV_per_atom": 69, "magnetic_order": "none"}, "notes_on_the_results": {"notes": ["The basins leave out 14% of the cell, where the density is under 0.001 electrons per bohr³."]}, "run_times": {"this_property": ["Our DFT code, r²SCAN+rVV10 single point with Bader charges (20 atoms, 48 k-points): 26 s on 16 vCPUs (Intel Xeon)."]}}